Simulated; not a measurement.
{"formula": "Cu2ZnSiSe2S2", "space_group": "C2", "property": "second-order optical susceptibility", "method": {"name": "r²SCAN perturbation theory to third order, for the electrons at low frequency with the ions held", "program": "The DFT code, with our own scripts for the figures over directions", "known_error": "In our tests on CdTe, ZnGeP₂, GaAs and ZnO, whose gaps in r²SCAN are under 1.5 eV, the largest entries were 1.2, 1.2, 1.35 and 3.2 times those measured with infrared light (ZnO's by Zu et al., arXiv:2304.14532), and a smaller entry was far rougher."}, "notes": ["The response has local fields but no excitons, and keeps r²SCAN's own gap, which is about 1.2 eV on its k-mesh, though a mesh can miss the band edges.", "d is half of χ⁽²⁾, in Voigt's notation with x along a, y along b and z normal to both. Symmetry, and Kleinman's at low frequency, gives the entries that aren't listed, and all change sign in the inverted crystal.", "A powder's d is Kurtz and Perry's root mean square over orientations, which ignores phase matching. The largest d is a size, without its sign.", "Copper's filled 3d levels lie too high in r²SCAN, which often makes the gap far too narrow, so the electrons' response may be several times too large.", "The remaining notes are on the crystal's structure and ground state.", "r²SCAN puts Cu's and Ag's filled d levels too high, so such a compound's gap is typically 0.6 to 1.1 eV too narrow, and can close."], "values": {"powder_d_pm_per_V": 8.0, "largest_d_with_pump_and_harmonic_polarised_alike_pm_per_V": 10.9, "light_polarised_for_that_d": "at θ = 42° from z and φ = 58° from x", "d_pm_per_V": {"d14": -7.35, "d23": -6.15, "d16": 5.76, "d22": 1.08}, "refractive_indices_for_light_polarised": {"at θ = 36° from z and φ = 180° from x": 2.701, "along b": 2.704, "at θ = 54° from z and φ = 0° from x": 2.795}, "miller_ratio_pm_per_V": 0.03}, "structure": {"cell": {"a": 12.006, "b": 5.363, "c": 5.373, "beta": 116.04}, "sites": [["Cu", "4c", 0.2502, 0, 0.2811], ["Zn", "2a", 0, 0.4911, 0], ["Si", "2b", 0, 0.0148, 0.5], ["Se", "4c", 0.1277, 0.7682, 0.8631], ["S", "4c", 0.1204, 0.2381, 0.3859]], "relaxed_in": "r²SCAN", "starting_structure": "a calculated one from the Open Quantum Materials Database"}, "ground_state": {"method": "r²SCAN", "program": "dft", "energy_above_hull_meV_per_atom": 10, "magnetic_order": "none"}, "notes_on_the_results": {"notes": ["Miller's ratio is the powder's d over the cube of the mean linear susceptibility. The run bounds its own numerical error at 0.01 pm/V in an entry of d."]}, "run_times": {"this_property": ["r²SCAN DFPT Raman tensors and χ⁽²⁾ with their ground state (8 atoms, 5×5×5 k-mesh, 9×9×9 k-mesh for the density and further k-points of its own for the field's response): 16 min on 16 vCPUs (AMD EPYC)."]}}